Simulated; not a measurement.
{"formula": "La3AgO6", "space_group": "P2/m", "property": "point defect", "of": {"defect": "Hf on La's site", "site": ["La", "2n", 0.3854, 0.5, 0.2258]}, "method": {"name": "r²SCAN supercell at one k-point, searched from several starting structures in PBEsol, relaxed in VASP, given its energies by single points in our DFT code, corrected for its size, and set against HSE06's band edges", "program": "VASP 6.6.1 for the supercells' structures, with our DFT code for their energies, our DFT code for the band edges and the permittivity, and pydefect 0.10.1 for the correction", "known_error": "Twenty donors' levels were 0.15 eV from measured ones on average, but the seven deeper than 0.1 eV were 0.4 off and the worst 1.4; formation energies were 0.5 eV off for Schottky and Frenkel pairs, nearly all in halides, and a like calculation of neutral oxygen vacancies was 0.8 eV off. All those tests but the oxygen vacancies' had VASP's energies for the supercells, and not our DFT code's. The cells weren't relaxed again in our DFT code, which would usually change the energies only slightly."}, "notes": ["Where Hf has a partly filled d or f shell, its levels are less sure, since r²SCAN misplaces such a shell.", "Spin–orbit coupling is left out, though it is strong in the 5d shell of Hf, so any level or spin that involves that shell is less sure.", "The remaining notes are on the crystal's structure and ground state.", "In our tests on oxides and fluorides of Cu or Ag that is beyond divalent, the gap in r²SCAN was typically 45 to 65% narrower than HSE06's, which may itself be too wide."], "caution": "Some of these results are doubtful; see the notes after them.", "structure": {"cell": {"a": 3.979, "b": 5.754, "c": 6.978, "beta": 104.16}, "sites": [["Ag", "1a", 0, 0, 0], ["La", "1c", 0, 0, 0.5], ["La", "2n", 0.3854, 0.5, 0.2258], ["O", "2l", 0.5, 0.2538, 0.5], ["O", "4o", 0.1375, 0.2487, 0.8332]], "relaxed_in": "r²SCAN", "starting_structure": "a calculated one, made by putting other elements into a structure from the Materials Project or the Crystallography Open Database and relaxing it with the learned potential PET-OMat"}, "values": {"host_band_gap_eV": 2.47, "stable_charges": [1, 0], "further_charges_may_be_stable": true, "transition_levels": [{"charges": "+1/0", "above_valence_band_eV": null, "below_conduction_band_eV": null}], "formation_energy_with_fermi_level_at_valence_band_top_eV": {"+1": -0.07, "0": null}, "formation_energy_with_fermi_level_in_mid_gap_eV": 1.16, "growth_for_these_energies": {"chemical_potentials_from_elements_at_0_K_eV": {"Hf": -10.85, "La": -8.38}, "in_equilibrium_with": ["solid La₂AgO₄ (structure by analogy)", "solid La₂O₃ from the Materials Project", "solid La₂Hf₂O₇ from the Materials Project"]}, "unpaired_electrons": {"+1": 0, "0": 1}}, "ground_state": {"method": "r²SCAN", "program": "our DFT code", "energy_above_hull_meV_per_atom": 0, "magnetic_order": "none"}, "notes_on_the_results": {"notes": ["Charges from +1 to −3 were calculated, in a supercell of 60 atoms whose images lie 10.5 Å apart. There, at one mean-value k-point, away from Γ, VASP relaxed 23 defect structures with PBEsol, and then, with r²SCAN, the best at each charge that the defect held. A relaxation stops, often at its first step in the second functional, once it is predicted to gain under 4 meV more in the first or 8 meV in the second, and that gain is counted. One that runs out of steps may have up to 50 meV left. The size correction (after Kumagai and Oba) uses a static permittivity of 15 to 22 by axis. Of two sites it is on the one that is lowest at a charge of +1, by 0.90 eV in PBEsol. Its other charges were started only there, and on another site its levels may differ.", "Aligned by the mean electrostatic potential, HSE06's valence-band top lies 0.76 eV below r²SCAN's, and its conduction-band bottom 0.32 eV above r²SCAN's, whose gap is 1.39 eV with the supercell's settings. Unless it is said below, a deep level stays put while those edges move, so its depth changes by that edge's shift.", "The formation energies and levels are from single points in our DFT code with r²SCAN, at the same k-point, on the structures that VASP relaxed: the perfect cell's and the defect's at charges of +1, 0, −1, −2 and −3, and also as the trapped electron distorts it. The elements' energies are our DFT code's too, as the chemical potentials are. The structures, the spins, the orbitals that decide which states count and the relaxation that follows a capture are VASP's. So are r²SCAN's own gap and band edges above.", "It isn't known whether the defect can turn negative.", "At a charge of +1, it has 6 O at 2.02 to 2.26 Å, where La had 6 O at 2.33 to 2.50 Å, and lies 0.3 Å off the site. At a charge of 0 the defect has the localised electron. 35% of its orbital is on one Ag, with 49% in all on four O nearby. The Ag's 4 bonds to O, of 2.00 to 2.09 Å, lengthen by between 0.08 and 0.17 Å.", "By these energies the crystal can't form from O₂ at 1000 K and 1 bar (−1.10 eV for O), so the growth that needs the least of that gas is taken, whether or not it is the best.", "The following capture's numbers are only for information, and aren't settled, since the energy of one of its two charges isn't. At a charge of 0 the defect can capture a hole from the valence-band top, which frees 1.60 eV. The atoms then move, by 2.0 amu^½ Å in mass-weighted distance, and give 0.70 eV to phonons, so the emission peaks at 0.90 eV. Of that relaxation, 0.23 eV is the correction for the cell's size, mostly for the ions' polarisation beyond it. The motion and its forces are only those within the cell. By the forces that set off that motion, the phonons' mean energy is 49 meV, and so the Huang–Rhys factor is 14. That makes the band 0.44 eV wide at half its height in the cold, and 0.51 eV at 300 K. The two states' parabolas cross 0.29 eV up, which is the classical barrier to capture without light. Any error in HSE06's gap passes into these energies.", "These further numbers aren't settled. A state at a charge of −1 isn't counted, since this method can't put a further, loosely held electron on the same footing as the trapped first one. If it is counted, then by r²SCAN's own states, at +1, 0, −1, −2 and −3, without the trapped one, (0/−1) lies 0.27 eV below the conduction-band bottom.", "At a charge of 0 the electron is loosely trapped. In our tests such ones came out up to 1.1 eV deeper than in HSE06, so that charge's energy and levels aren't settled.", "These numbers aren't settled, and are only for information. With the Fermi level at the valence-band top, the formation energy came out at 1.53 eV at a charge of 0. A localised carrier's energy is from an orbital of the distorted cell without it, and moves with its band edge from r²SCAN to HSE06. Counted from the valence-band top, the runs put the level (+1/0) at 1.60 eV.", "With the Fermi level less than 0.07 eV above the valence-band top its energy is below zero, so it would form until it had pushed the Fermi level back.", "Only the nearest neighbours are listed, so longer bonds may be left out. HSE06 often makes so wide a gap too narrow, by a few tenths of an eV or, in the widest, by over 2 eV, so levels may lie further from one edge or both than is given, and one just inside the true gap may be missed. The edges' error also passes into the formation energies of charged states, and of those with a shallow or localised carrier.", "The remaining notes are on the crystal's structure and ground state.", "The crystal's relaxation began in space group P-1 with 10 atoms in the primitive cell, and ended within 0.03 Å of the higher symmetry of space group P2/m."]}, "run_times": {"this_property": ["Our DFT code, r²SCAN single point (10 atoms, 60 k-points): 18 s on 4 vCPUs (Intel Xeon).", "Our DFT code, r²SCAN single point (10 atoms, 256 k-points): 6 s on 16 vCPUs (AMD EPYC).", "Our DFT code, HSE06 single point with band energies (10 atoms, 108 k-points, bands at 4 k-points): 3.4 min on 16 vCPUs (Intel Xeon).", "Our DFT code, r²SCAN single point with band energies (10 atoms, 128 k-points, bands at 4 k-points): 22 s on 4 vCPUs (Intel Xeon).", "Our DFT code, r²SCAN DFPT Γ-point phonons, permittivity and Born charges with their ground state (10 atoms, 90 k-points, further k-points of its own for the field's response): 38 s on 16 vCPUs (AMD EPYC).", "pydefect, finite-size charge corrections, 33 runs: 2 to 4 s each on 4 vCPUs, summing to 89 s.", "Our DFT code, r²SCAN single point, 7 runs (60 atoms, 1 k-point): from 31 s (charged cell) to 97 s (spin-polarised) on 4 vCPUs (Intel Xeon), summing to 6.8 min.", "Our DFT code, r²SCAN single point with band energies (10 atoms, 128 k-points, bands at 16 k-points): 22 s on 4 vCPUs (Intel Xeon).", "Its runs, timed or not, include those on the perfect crystal, and any on an element, but not those behind its hull of competing phases."]}}